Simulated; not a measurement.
{"formula": "Hf2Pd9Sb", "space_group": "P4/mmm", "property": "Bader charges", "method": {"name": "r²SCAN, with Bader's analysis of the density", "program": "our DFT code", "known_error": "In our tests on over 100 crystals, our DFT code's and VASP's mean charges of an element differed by 0.01 e in the median, and by about 0.3 e at most, in perchlorates, where our DFT code's match a calculation with all the electrons."}, "notes": ["Sites are numbered by element in the order of the structure's list, and are given only where an element's atoms differ by 0.05 e or more.", "A Bader charge is not an oxidation state: in a salt it's usually smaller, and in an alloy it also counts how the atoms share the space.", "Our own script averages the atoms' charges, and gives any maximum of the density on a bond between two like atoms of a non-metal or metalloid to those atoms.", "Electrons between the atoms, as in an electride, count as an atom's unless the density has a maximum there.", "The values leave out spin–orbit coupling."], "structure": {"cell": {"a": 3.99, "c": 12.019}, "sites": [["Hf", "2g", 0, 0, 0.3345], ["Pd", "1c", 0.5, 0.5, 0], ["Pd", "2e", 0, 0.5, 0.5], ["Pd", "2h", 0.5, 0.5, 0.3355], ["Pd", "4i", 0, 0.5, 0.1725], ["Sb", "1a", 0, 0, 0]], "relaxed_in": "r²SCAN", "starting_structure": "a calculated one from the Alexandria database"}, "values": {"mean_charges_e": {"Hf": 1.85, "Pd": -0.47, "Sb": 0.51}, "charges_of_unlike_sites_e": {"Pd1": -0.24, "Pd2": -0.61, "Pd3": -0.56, "Pd4": -0.4}, "mean_basin_volumes_Å3": {"Hf": 12.4, "Pd": 16.5, "Sb": 17.9}}, "ground_state": {"method": "r²SCAN", "program": "our DFT code", "energy_above_hull_meV_per_atom": 18, "magnetic_order": "none"}, "run_times": {"this_property": ["Our DFT code, r²SCAN single point with Bader charges (12 atoms, 486 k-points): 55 s on 4 vCPUs (Intel Xeon)."]}}